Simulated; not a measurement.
{"formula": "Gd2Si2O7", "space_group": "C2/m", "property": "band gap and magnetic moments under pressure", "method": {"name": "r²SCAN, from cells of slightly less and more volume with the shape and atoms relaxed, at 0 K", "program": "dft", "known_error": "In our tests of r²SCAN on nine mostly stiff crystals without moments, the gap's dE/d ln V was on average 1.0 eV from the measured one and its dE/dP 7 meV per GPa, though a soft crystal's error per GPa can be many times that, and those tests say nothing of a magnet's slopes."}, "notes": ["The remaining notes are on the crystal's structure and ground state.", "The gap in r²SCAN is typically 20 to 30% too narrow, by our tests.", "r²SCAN can choose the wrong magnetic order, or give one to a crystal that really has none."], "caution": "Some of these results are doubtful; see the notes after them.", "values": {"gap_slope_with_pressure_meV_per_GPa": null, "gap_slope_with_log_volume_eV": null, "least_direct_gap_slope_with_log_volume_eV": null, "log_moment_slope_with_log_volume": 0.01, "hydrostatic_bulk_modulus_GPa": 137}, "structure": {"cell": {"a": 6.979, "b": 9.116, "c": 4.748, "beta": 101.49}, "sites": [["Gd", "4g", 0, 0.3054, 0], ["Si", "4i", 0.2164, 0, 0.4146], ["O", "2c", 0, 0, 0.5], ["O", "4i", 0.3763, 0, 0.7136], ["O", "8j", 0.2358, 0.1469, 0.2257]], "relaxed_in": "r²SCAN", "starting_structure": "a calculated one from the Alexandria database"}, "ground_state": {"method": "r²SCAN", "program": "dft", "energy_above_hull_meV_per_atom": 9, "band_gap_eV": 5.02, "magnetic_order": "antiferromagnetic"}, "notes_on_the_results": {"notes": ["With 2% less and more volume (steps of 0.02 in ln V), and the shape and atoms relaxed, in the same magnetic order, the pressure changes by +2.78 and −2.68 GPa, which is a bulk modulus of 137 GPa. Each 1% of volume changes a by 0.16%, b by 0.49% and c by 0.39%, and the angles too.", "The r²SCAN gap changes by +85 meV when squeezed and by −111 meV when stretched. Those make no single slope. The squeezed side alone gives a dE/d ln V of −4.26 eV and the stretched side −5.57, and neither counts as a result.", "The least direct gap changes by +85 meV when squeezed and by −100 meV when stretched. Those make no single slope. The squeezed side alone gives a dE/d ln V of −4.26 eV and the stretched side −5.02, and neither counts as a result.", "The integral of the spin density's size, which is 1.28 μB per atom, changes by −0.03% when squeezed and by +0.03% when stretched, so d ln m/d ln V is 0.01.", "The remaining notes are on the crystal's structure and ground state.", "The crystal lies 9 meV per atom above another structure of this formula, a measured one (COD 8103805) in space group P-1."]}, "run_times": {"this_property": ["r²SCAN relaxation in a fixed cell, 9 runs (11 atoms, 288 k-points, spin-polarised): from 21 s (2 steps) to 43 s (5 steps) on 16 vCPUs (AMD EPYC), summing to 5.0 min.", "r²SCAN single point with band energies, 3 runs (11 atoms, 288 k-points, spin-polarised): from 19 s (bands at 74 k-points) to 22 s (bands at 44 k-points) on 16 vCPUs (AMD EPYC), summing to 61 s.", "Together these used 97 vCPU-minutes."]}}